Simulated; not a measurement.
{"formula": "La2WO6", "space_group": "Pbca", "property": "electric field gradients and quadrupole couplings", "method": {"name": "r²SCAN", "program": "dft", "known_error": "In our tests on 74 crystals, 83 quadrupole couplings of various elements lay typically 10% from the measured ones, and within 25% four times in five, though small ones can be far off."}, "notes": ["The gradients are for atoms at rest. Vzz is the tensor's principal value of largest size. A coupling is the size of eQVzz/h, for the isotope's tabulated quadrupole moment Q (Stone, IAEA, INDC(NDS)-0833, 2021). A site's number counts its element's sites in the structure's order.", "Spin–orbit coupling is left out, which can move the gradients at and beside W. In our tests it moved some heavy elements' by next to nothing, and Bi's in Bi₂Se₃ by over half.", "We haven't compared a gradient at W with measurement, so the known error doesn't cover it.", "The remaining notes are on the crystal's structure and ground state.", "In a wide-gap oxide of Ti, V, Nb, Ta, Mo or W, the gap in r²SCAN is typically 0 to 15% below the measured edge of absorption, by our tests."], "caution": "Some of these results are doubtful; see the notes after them.", "structure": {"cell": {"a": 5.716, "b": 16.141, "c": 11.312}, "sites": [["La", "8c", 0.0601, 0.238, 0.1366], ["La", "8c", 0.0891, 0.0639, 0.3621], ["W", "8c", 0.0931, 0.1213, 0.8756], ["O", "8c", 0.0734, 0.0221, 0.7953], ["O", "8c", 0.0969, 0.6075, 0.5], ["O", "8c", 0.1309, 0.5865, 0.9492], ["O", "8c", 0.1584, 0.6643, 0.7333], ["O", "8c", 0.1435, 0.2358, 0.9206], ["O", "8c", 0.1815, 0.6484, 0.2359]], "relaxed_in": "r²SCAN", "starting_structure": "a calculated one from the Alexandria database"}, "values": {"sites": {"La1": {"Vzz_1e21_V_per_m2": -9.14, "asymmetry": 0.98, "isotope": "139La", "quadrupole_coupling_size_MHz": 45.5, "highest_NQR_line_MHz": 8.75}, "La2": {"Vzz_1e21_V_per_m2": 9.52, "asymmetry": 0.91, "Vzz_axis": "at 80° to its shortest bond (to O)", "isotope": "139La", "quadrupole_coupling_size_MHz": 47.4, "highest_NQR_line_MHz": 9.26}, "W": {"Vzz_1e21_V_per_m2": 32.3, "asymmetry": 0.99}, "O1": {"Vzz_1e21_V_per_m2": 1.68, "asymmetry": 0.82, "isotope": "17O", "quadrupole_coupling_size_MHz": 1.04, "highest_NQR_line_MHz": 0.284}, "O2": {"Vzz_1e21_V_per_m2": -0.68, "asymmetry": 0.44, "isotope": "17O", "quadrupole_coupling_size_MHz": 0.418, "highest_NQR_line_MHz": 0.121}, "O3": {"Vzz_1e21_V_per_m2": -1.76, "asymmetry": 0.96, "isotope": "17O", "quadrupole_coupling_size_MHz": 1.09, "highest_NQR_line_MHz": 0.29}, "O4": {"Vzz_1e21_V_per_m2": 4.82, "asymmetry": 0.48, "isotope": "17O", "quadrupole_coupling_size_MHz": 2.98, "highest_NQR_line_MHz": 0.86}, "O5": {"Vzz_1e21_V_per_m2": -2.01, "asymmetry": 0.92, "isotope": "17O", "quadrupole_coupling_size_MHz": 1.25, "highest_NQR_line_MHz": 0.334}, "O6": {"Vzz_1e21_V_per_m2": 1.44, "asymmetry": 0.79, "isotope": "17O", "quadrupole_coupling_size_MHz": 0.894, "highest_NQR_line_MHz": 0.245}}}, "ground_state": {"method": "r²SCAN", "program": "dft", "energy_above_hull_meV_per_atom": 12, "magnetic_order": "none"}, "notes_on_the_results": {"notes": ["Where the asymmetry is near 1, Vzz's sign and axis say little.", "The remaining notes are on the crystal's structure and ground state.", "The crystal lies 12 meV per atom above another structure of this formula, one from the Materials Project in space group P2_12_12_1."]}, "run_times": {"this_property": ["r²SCAN single point with electric field gradients (72 atoms, 40 k-points): 76 s on 16 vCPUs (Intel Xeon)."]}}